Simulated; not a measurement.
{"formula": "Na2Tl", "space_group": "C222_1", "property": "plasma frequency and Fermi velocity", "method": {"name": "r²SCAN", "program": "The DFT code and BoltzTraP2 26.3.1", "known_error": "In our tests on 28 metals, its plasma frequencies missed the measured ones by 13% in the median and were mostly too high, most of all in the magnets Fe and FeSn, at 1.7 and 2.6 times the measured."}, "notes": ["BoltzTraP2 interpolated the bands from 389 irreducible k-points. The sums over the Fermi surface are at 300 K, without spin–orbit coupling. The plasma frequency is Drude's, unscreened. All electrons are taken to have one mean free path λ, which isn't calculated. Correlations that make electrons heavier are left out."], "caution": "Some of these results are doubtful; see the notes after them.", "values": {"plasma_frequency_eV": 1.03, "rms_fermi_velocity_1e5_m_per_s": 3.18, "resistivity_times_mean_free_path_1e-16_ohm_m2": 163, "lowest_plasma_frequency_eV": 0.92, "highest_plasma_frequency_eV": 1.15, "resistivity_times_mean_free_path_along_best_axis_1e-16_ohm_m2": 146, "resistivity_times_mean_free_path_along_worst_axis_1e-16_ohm_m2": 195}, "structure": {"cell": {"a": 8.842, "b": 13.895, "c": 11.608}, "sites": [["Na", "4a", 0.0933, 0, 0], ["Na", "4b", 0, 0.5689, 0.25], ["Na", "8c", 0.0876, 0.3654, 0.4174], ["Na", "8c", 0.1995, 0.2038, 0.1707], ["Na", "8c", 0.2196, 0.1225, 0.4585], ["Tl", "8c", 0.0492, 0.2161, 0.8833], ["Tl", "8c", 0.1784, 0.0483, 0.7233]], "relaxed_in": "r²SCAN", "starting_structure": "a measured one from the Crystallography Open Database"}, "ground_state": {"method": "r²SCAN", "program": "dft", "energy_above_hull_meV_per_atom": 0, "magnetic_order": "none"}, "notes_on_the_results": {"notes": ["The plasma frequency is 1.15 eV along a, 1.00 along c and 0.92 along b, with a root mean square of 1.03. On their own k-mesh, these sums have 0.12 states per eV and atom at the Fermi level.", "The resistivity times λ is 146 × 10⁻¹⁶ Ω m² along a, 156 along c and 195 along b, with a harmonic mean of 163.", "In this method it has few carriers, whose number rests on a slight overlap of the bands, so these figures are only rough."]}, "run_times": {"this_property": ["r²SCAN single point with band energies, 7 runs (24 atoms, 60 k-points): from 22 s (bands at 32 k-points) to 2.8 min (bands at 389 k-points) on 16 vCPUs (AMD EPYC), summing to 13 min.", "BoltzTraP2, band interpolation and Boltzmann transport, 4 runs (24 atoms, 8 bands): from 2 s (32 irreducible k-points) to 3 s (389 irreducible k-points) on 4 vCPUs (AMD EPYC), summing to 9 s.", "Together these used 3.5 vCPU-hours."]}}